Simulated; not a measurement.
{"formula": "SbNSe", "space_group": "P2_1/c", "property": "Mössbauer parameters", "of": {"nucleus": "121Sb"}, "method": {"name": "r²SCAN+rVV10", "program": "dft", "known_error": "In our tests its isomer shifts missed 16 measured ones by 0.5 mm/s on average, and its quadrupole couplings missed 83 measured ones of various elements, three of them Sb's, by 10% in the median."}, "notes": ["The parameters are for atoms at rest. Velocities are for the γ ray of 37.13 keV. The coupling is eQVzz, for the ground level's tabulated quadrupole moment Q of −543 mb (Stone, IAEA, INDC(NDS)-0833, 2021).", "The isomer shift is against InSb, from the density at the nucleus by a straight line that is fitted to the measured shifts of 16 sites. In our tests that line put InSb itself at +0.47 mm/s, and not at zero. How well it ranks similar crystals hasn't been tested.", "Spin–orbit coupling is left out, which can move the gradients at and beside Sb. In our tests it moved some heavy elements' by next to nothing, and Bi's in Bi₂Se₃ by over half.", "The remaining notes are on the crystal's structure and ground state.", "The gap in r²SCAN+rVV10 is typically 20 to 30% too narrow, by our tests.", "With spin–orbit coupling a gap in r²SCAN+rVV10 is usually too narrow, so it needn't be nearer the real one than the gap without."], "structure": {"cell": {"a": 8.624, "b": 5.046, "c": 8.933, "beta": 98.01}, "sites": [["Sb", "4e", 0.0934, 0.1711, 0.4165], ["N", "4e", 0.4947, 0.1062, 0.0108], ["Se", "4e", 0.171, 0.6919, 0.7288]], "relaxed_in": "r²SCAN+rVV10", "starting_structure": "a calculated one from the Open Quantum Materials Database"}, "values": {"sites": {"Sb": {"isomer_shift_mm_per_s": -3.75, "quadrupole_coupling_mm_per_s": 12.14, "Vzz_1e21_V_per_m2": -27.7, "asymmetry": 0.62, "Vzz_axis": "at 67° to its shortest bond (to Se)"}}}, "ground_state": {"method": "r²SCAN+rVV10", "program": "dft", "energy_above_hull_meV_per_atom": 90, "magnetic_order": "none"}, "notes_on_the_results": {"notes": ["By Löwdin's projections, Sb's valence shell holds 1.83 s and 2.76 p electrons, of which the p orbital along the axis of Vzz holds 1.12 electrons, and the two across it 0.82 each on average. These counts move charge from anions to cations, so they compare only between sites with like neighbours, and to about 0.03 electron. In our tests such counts followed large changes of a gradient, but not always those of about 10%. In a few test crystals an s electron was worth about −19 mm/s of shift, and a p electron +1."]}, "run_times": {"this_property": ["r²SCAN+rVV10 single point with electric field gradients (12 atoms, 120 k-points): 14 s on 16 vCPUs (AMD EPYC).", "r²SCAN+rVV10 single point (12 atoms, 120 k-points): 14 s on 16 vCPUs (AMD EPYC).", "Together these used 7.5 vCPU-minutes."]}}